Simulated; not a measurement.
{"formula": "Hf2Co3Zn", "space_group": "R-3m", "property": "magnetic ground state among collinear orders", "method": {"name": "r²SCAN", "program": "dft", "known_error": "On metals of V to Ni other than oxides and halides in our tests, it told rightly whether a magnet has a net moment or is an antiferromagnet in 82 of 96, made strong magnets' net moments 14% too large on average, and gave moments to 13 of 22 that have no magnetic order. Its competing phases and elements may have used any of our builds. Put on one zero, their energies agreed within 0.13 meV per atom in nine of ten, but about one magnetic run in fifty ended in another state."}, "notes": ["The moments are spins alone, and a site's is that within a sphere whose radius is about 0.4 of its atom's shortest bond.", "The values with spin–orbit coupling rest on a further run, with no atom moved and the spins started along c. All the others leave it out.", "Moments that are too large can reverse the polarisation's sign, as they do in iron.", "r²SCAN puts the magnetic metals Cr, Fe and Co too low in energy beside many of their compounds, so one that has been made can seem unstable, most of all where that element is among its competing phases.", "In our tests r²SCAN made most magnetic metals' net moments too large, a few by over half. A weak moment can be several times too large, and even a large one may not be real."], "caution": "Some of these results are doubtful; see the notes after them.", "structure": {"cell": {"a": 4.881, "c": 12.491}, "sites": [["Hf", "6c", 0, 0, 0.3824], ["Co", "9d", 0.5, 0, 0.5], ["Zn", "3a", 0, 0, 0]], "relaxed_in": "r²SCAN", "starting_structure": "a calculated one from the Alexandria database"}, "values": {"magnetic_order": "ferromagnetic", "kind_of_order_is_decided_in_this_method": false, "net_moment_μB_per_formula_unit": 3.31, "magnetisation_T": 0.45, "site_moments_μB": {"Hf": -0.28, "Co": 1.53}, "spin_polarisation_at_fermi_level_percent": -35, "with_spin_orbit": {"sizes_of_spin_moments_μB": {"Hf": 0.26, "Co": 1.52}, "net_spin_moment_μB_per_formula_unit": 3.35}, "without_it_on_the_same_k_points": {"sizes_of_spin_moments_μB": {"Hf": 0.27, "Co": 1.53}, "net_spin_moment_μB_per_formula_unit": 3.36}, "list_of_orders": [{"order": "parallel spins", "energy_meV_per_magnetic_atom": 0}, {"order": "spins opposed in none of the Co–Co pairs at 2.44 Å and all at 4.40 Å", "energy_meV_per_magnetic_atom": 2.5}, {"order": "spins opposed in 1/3 of the Co–Co pairs at 2.44 Å and 1/3 at 4.40 Å", "energy_meV_per_magnetic_atom": 61}, {"order": "spins opposed in 1/3 of the Co–Co pairs at 2.44 Å and 2/3 at 4.40 Å", "energy_meV_per_magnetic_atom": 70}]}, "ground_state": {"method": "r²SCAN", "program": "dft", "energy_above_hull_meV_per_atom": 63}, "notes_on_the_results": {"notes": ["By their coarse meshes of k-points, the list's energies can be several meV off.", "The polarisation is averaged over about 0.1 eV, and is negative since it favours the minority spin.", "The magnetic order is undecided, since the lowest states are too close to rank with confidence. One of them has opposed spins and no net moment, and the values are for another. The opposed moments on Hf are too small to count in the order's name, and over 0.5 μB they would make it ferrimagnetic.", "This is the lowest state found from nine collinear starts. The list's distances and energies, per Co, are from rougher runs with fewer k-points, on the structure relaxed from parallel spins. With the two compared states relaxed and with the full k-points, the best other state lies 2.4 meV per Co higher. The list leaves out further states, from +127 up."]}}